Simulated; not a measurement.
{"formula": "LuWO4", "space_group": "P2/c", "property": "electronic permittivity and Born charges", "method": {"name": "HSE06 perturbation theory, with the ions held, on the structure from r²SCAN+U (U = 3 eV on W), in its magnetic order", "program": "dft", "known_error": "In our tests of HSE06 on 15 magnetic insulators, beside four in which it gave no value or didn't finish, the electronic permittivity was typically 6% from the measured one, and no crystal's mean error was much over 10%, except in two compounds of Eu, whose values were 20 and 51% too high, but no tested crystal had a moment on a 4d or 5d metal."}, "notes": ["The indices and the reflectance, at normal incidence, hold well below the gap and above the vibrations, and the polarisability is by Clausius and Mossotti's relation. A single permittivity is a mean over directions, and the single index and the reflectance follow from the mean electronic permittivity. The principal indices are listed lowest first, and the birefringence is their spread.", "Tensors have x along a and y in the plane of a and b, and a Born tensor is that of the atom at its site's listed position, with a row for each direction of the field. An element's sites are numbered in the structure's order.", "The structure's stability wasn't tested in HSE06.", "The values leave out spin–orbit coupling.", "The remaining notes are on the crystal's structure and ground state.", "The gap in r²SCAN+U may be too narrow, but a U on Mo or W can also open a gap in a crystal that is really a metal.", "The magnetic orders were compared without spin–orbit coupling, which is strong on W, and can change which is lowest.", "r²SCAN+U can choose the wrong magnetic order, or give one to a crystal that really has none.", "A U can give moments to a compound with one d electron that really has none, as it does the metal SrVO₃, and VO₂, whose ions really pair."], "caution": "The crystal's structure or ground state is in some doubt; see the notes after the results.", "structure": {"cell": {"a": 5.07, "b": 5.38, "c": 5.214, "beta": 96.29}, "sites": [["Lu", "2e", 0, 0.2348, 0.25], ["W", "2f", 0.5, 0.6978, 0.25], ["O", "4g", 0.2422, 0.0838, 0.6012], ["O", "4g", 0.2625, 0.4353, 0.9851]], "relaxed_in": "r²SCAN+U (U = 3 eV on W)", "starting_structure": "a calculated one from the Materials Project"}, "values": {"electronic_permittivity": 4.6, "refractive_index": 2.15, "principal_refractive_indices": [2.111, 2.124, 2.2], "birefringence": 0.089, "reflectance_below_the_gap": 0.133, "electronic_polarisability_Å3_per_formula_unit": 9.21, "electronic_permittivity_tensor": [[4.65, 0, 0.19], [0, 4.51, 0], [0.19, 0, 4.65]], "born_charges_e": [{"site": "Lu", "mean": 4.22, "tensor": [[4.71, 0, 0.16], [0, 3.89, 0], [0.27, 0, 4.07]]}, {"site": "W", "mean": 5.38, "tensor": [[5.2, 0, 0.34], [0, 5.39, 0], [0.43, 0, 5.56]]}, {"site": "O1", "mean": -2.41, "tensor": [[-2.52, -1.06, -0.81], [-1.24, -2.54, -0.46], [-1.09, -0.51, -2.17]]}, {"site": "O2", "mean": -2.39, "tensor": [[-2.43, 0.13, 0.56], [0.28, -2.1, -0.52], [0.74, -0.56, -2.64]]}]}, "ground_state": {"method": "r²SCAN+U", "program": "dft", "energy_above_hull_meV_per_atom": 9, "magnetic_order": "antiferromagnetic"}, "notes_on_the_results": {"notes": ["The remaining notes are on the crystal's structure and ground state.", "Learned potentials relaxed some other structures of this formula and put them higher, and DFT didn't calculate them, so one may still be lower.", "A U works against bonds between atoms of Mo or W, and favours moments in their place: in our tests with r²SCAN, it removed the pairs of MoO₂'s measured structure, and took the real La₂Mo₂O₇ from 9 to 67 meV per atom above the hull. Here such atoms have moments and lie near enough to bond, so those moments, the structure and any gap may be false, and the crystal may seem more stable than it is."]}, "run_times": {"this_property": ["HSE06 single point (12 atoms, 36 k-points, spin-polarised): 1.8 min on 16 vCPUs (AMD EPYC).", "HSE06 DFPT permittivity and Born charges with their ground state (12 atoms, 36 k-points, spin-polarised): 24 min on 16 vCPUs (AMD EPYC).", "Together these used 7.0 vCPU-hours."]}}